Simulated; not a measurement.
{"formula": "RbAu5", "space_group": "P6/mmm", "property": "surface energy and work function", "of": {"face": "(1 0 -1 0)", "termination": "half a plane of RbAu, with Au at 1.69 Å beneath it as cut"}, "method": {"name": "r²SCAN on a slab", "program": "dft", "known_error": "In our r²SCAN tests, work functions were 0.2 eV too low on average and up to 0.7 (37 faces of 16 crystals), and five elements' mean surface energies within 21% of measurement; compounds' are untested."}, "notes": ["The surface stress is rough: in our test on one face of a metal, it went from 0.8 to 1.9 N/m with the mesh and the thickness.", "The cut leaves half of one plane on each side, and a face that ends in a whole plane can have very different values.", "The cut breaks 34.5 Rb–Au (3.37 to 3.68 Å) and 19.2 Au–Au (2.80 to 3.37 Å) bonds per nm², for the two new faces together.", "The slab is bare and stoichiometric. A learned potential (PET-OMat) chose its cut and starting positions, from which r²SCAN relaxed it. A reconstruction may have been missed, and no other thickness was tried.", "The values leave out spin–orbit coupling."], "values": {"surface_energy_J_per_m2": 0.71, "work_function_eV": 3.02, "tensile_surface_stress_averaged_over_directions_N_per_m": 0.8, "outer_atoms_move_out_from_slab_middle_A": {"Rb": 0.15, "Au": -0.19}}, "structure": {"cell": {"a": 5.843, "c": 4.461}, "sites": [["Rb", "1a", 0, 0, 0], ["Au", "2c", "1/3", "2/3", 0], ["Au", "3g", 0.5, 0, 0.5]], "relaxed_in": "r²SCAN", "starting_structure": "a measured one from the Crystallography Open Database", "slab": {"atoms": 36, "thickness_A": 15.2, "surface_cell": {"a": 7.35, "b": 7.35, "gamma": 74.7}}}, "ground_state": {"method": "r²SCAN", "program": "dft", "energy_above_hull_meV_per_atom": 0, "magnetic_order": "none"}, "notes_on_the_results": {"notes": ["Another cut of this face gives 0.69 J/m², as the mean of its two sides."]}, "run_times": {"this_property": ["The learned potential PET-OMat, first guess at the structure, which DFT may not use (6 atoms): 8 s on 4 vCPUs (AMD EPYC).", "The learned potential PET-OMat, screening and relaxations of candidate slabs, 3 runs (at most 112 atoms): from 40 s (1 face) to 3.4 min (12 faces) on 16 vCPUs (Intel Xeon), summing to 5.2 min.", "r²SCAN relaxation in a fixed cell, 6 runs (cell with vacuum): from 28 s (18 atoms, 63 k-points, 4 steps) to 3.7 min (48 atoms, 28 k-points, 4 steps) on 16 vCPUs (Intel Xeon), summing to 12 min.", "r²SCAN single point, 9 runs: from 22 s (12 atoms, 900 k-points) to 6.5 min (48 atoms, 60 k-points, cell with vacuum) on 16 vCPUs (Intel Xeon), summing to 26 min.", "r²SCAN single point, 2 runs (6 atoms): 2.2 min (1,690 k-points) and 2.4 min (1,728 k-points) on 4 vCPUs (Intel Xeon).", "Together these used 12 vCPU-hours.", "These runs were for 6 cuts of its faces together."]}}